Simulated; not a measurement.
{"formula": "C12H13NO3S", "space_group": "P2_1", "property": "relaxed structure and formation energy", "method": {"name": "r²SCAN+rVV10", "program": "dft", "known_error": "On molecular and organic crystals with hydrogen in our tests, none with a Hubbard U, it put 14 formation energies 0.1 eV per atom below their measured enthalpies, and made volumes 5% too small, on average. Its competing phases and elements may have used any of our builds. Put on one zero, their energies agreed within 0.13 meV per atom in nine of ten, but about one magnetic run in fifty ended in another state."}, "notes": ["The hull is built from a list of measured and predicted phases of these elements, in the same method. Most of those were relaxed by a learned potential and then loosely by DFT, which in a few left the potential's cell as it was.", "The formation energy leaves out zero-point energy, which matters with so much hydrogen, and in our tests those of compounds rich in N–H bonds lay 0.06 to 0.19 eV per atom below their measured enthalpies.", "The cohesive energy is relative to free atoms, and not to free molecules.", "An organic compound can lie far above the hull and still keep, since its bonds change only over high barriers.", "The groups are judged by their atoms' distances, and leave out bonds to metals.", "A label such as C1 counts that element's sites, in the structure's order.", "The formation energy is relative to graphite, H₂ molecules, O₂ molecules, N₂ molecules and orthorhombic S₈.", "Our list of phases has no other structure of this formula, so none was compared.", "In a crystal of molecules, the gap in r²SCAN+rVV10 was typically 35 to 45% narrower than by G₀W₀ in our tests."], "structure": {"cell": {"a": 9.106, "b": 5.436, "c": 11.905, "beta": 94.86}, "sites": [["C", "2a", 0.0471, 0.0311, 0.1793], ["C", "2a", 0.0775, 0.5, 0.9105], ["C", "2a", 0.1744, 0.3677, 0.4943], ["C", "2a", 0.2071, 0.3288, 0.8883], ["C", "2a", 0.2329, 0.4274, 0.3939], ["C", "2a", 0.2218, 0.1548, 0.5515], ["C", "2a", 0.2427, 0.333, 0.7649], ["C", "2a", 0.2941, 0.6885, 0.9702], ["C", "2a", 0.3374, 0.2777, 0.3483], ["C", "2a", 0.3237, -0.0004, 0.5065], ["C", "2a", 0.38, 0.0607, 0.4053], ["C", "2a", 0.4033, 0.3502, 0.242], ["H", "2a", -0.0092, 0.5972, 0.7416], ["H", "2a", 0.0353, 0.4412, 0.9895], ["H", "2a", 0.1039, 0.8558, 0.1946], ["H", "2a", 0.0945, 0.4879, 0.529], ["H", "2a", 0.1273, 0.1615, 0.151], ["H", "2a", 0.1974, 0.5956, 0.3508], ["H", "2a", 0.1868, 0.1413, 0.9151], ["H", "2a", 0.3468, 0.5094, 0.2028], ["H", "2a", 0.359, 0.8328, 0.5507], ["H", "2a", 0.3994, 0.1994, 0.1811], ["H", "2a", 0.4292, 0.3849, 0.9684], ["H", "2a", 0.461, 0.9412, 0.3714], ["H", "2a", 0.5199, 0.3975, 0.2592], ["O", "2a", 0.151, 0.7344, 0.9336], ["O", "2a", 0.3166, 0.4928, 0.7277], ["O", "2a", 0.3743, 0.8529, 0.0089], ["N", "2a", 0.3227, 0.4473, 0.9589], ["S", "2a", 0.1608, 0.0846, 0.6849]], "relaxed_in": "r²SCAN+rVV10", "before_relaxation": {"source": "a measured one from the Crystallography Open Database", "space_group": "P2_1", "cell": {"a": 9.243, "b": 5.497, "c": 12.258, "beta": 95.18}, "sites": [["C", "2a", 0.0358, 0, 0.1814], ["C", "2a", 0.0858, 0.4619, 0.908], ["C", "2a", 0.1724, 0.3562, 0.4992], ["C", "2a", 0.2167, 0.3038, 0.8842], ["C", "2a", 0.2237, 0.4216, 0.3995], ["C", "2a", 0.227, 0.1516, 0.5533], ["C", "2a", 0.2524, 0.3169, 0.7644], ["C", "2a", 0.2951, 0.6559, 0.9731], ["C", "2a", 0.3269, 0.2792, 0.3535], ["C", "2a", 0.3282, 0.0084, 0.5082], ["C", "2a", 0.3764, 0.0755, 0.4074], ["C", "2a", 0.3852, 0.356, 0.2461], ["H", "2a", 0.003, 0.5765, 0.7552], ["H", "2a", 0.0431, 0.3936, 0.9736], ["H", "2a", 0.0792, 0.8427, 0.2031], ["H", "2a", 0.1005, 0.4521, 0.5295], ["H", "2a", 0.1101, 0.1057, 0.1542], ["H", "2a", 0.1878, 0.5645, 0.3628], ["H", "2a", 0.2035, 0.1316, 0.9076], ["H", "2a", 0.3131, 0.4582, 0.2043], ["H", "2a", 0.3648, 0.866, 0.5449], ["H", "2a", 0.4044, 0.2111, 0.2032], ["H", "2a", 0.4075, 0.3134, 0.9638], ["H", "2a", 0.4455, 0.9759, 0.3759], ["H", "2a", 0.4754, 0.4481, 0.2618], ["O", "2a", 0.1518, 0.6964, 0.9382], ["O", "2a", 0.3249, 0.471, 0.7302], ["O", "2a", 0.3693, 0.8192, 0.014], ["N", "2a", 0.3291, 0.4254, 0.9554], ["S", "2a", 0.1712, 0.0729, 0.6844]]}}, "values": {"formation_energy_eV_per_atom": -0.245, "energy_above_hull_meV_per_atom": 178, "cohesive_energy_eV_per_atom": 4.89, "band_gap_eV": 3.84, "gap_is_direct": false, "least_direct_gap_eV": 3.86, "density_g_per_cm3": 1.42, "volume_Å3_per_atom": 9.79, "magnetic_order": "none", "covalent_groups_of_non_metals_per_formula_unit": {"C12H13NO3S": 1}, "dimensions_of_bonding": 0, "is_polar": true, "nearest_neighbours_Å": {"H–N": 1.02, "C–H": 1.08, "C–O": 1.21, "C–C": 1.39, "C–S": 1.77}, "neighbours": {"C1 and C12": "3 H at 1.09 Å and 1 C at 1.50 Å", "C2": "1 H at 1.09 Å, 1 O at 1.45 Å and 2 C at 1.50 and 1.54 Å", "C3, C5, C10 and C11": "1 H at 1.08 to 1.09 Å and 2 C at 1.39 to 1.40 Å (C–C–C 119 to 121°)", "C4": "1 H at 1.09 Å, 1 N at 1.44 Å and 2 C at 1.53 and 1.54 Å", "C6": "2 C at 1.39 Å (120° apart) and 1 S at 1.77 Å", "C7": "1 O at 1.21 Å, 1 C at 1.53 Å (O–C–C 122°) and 1 S at 1.78 Å", "C8": "2 O at 1.22 and 1.36 Å and 1 N at 1.35 Å", "C9": "3 C (2 at 1.40 and 1 at 1.50 Å)", "H1, H2, H3, H4, H5, H6, H7, H8, H9, H10, H12 and H13": "1 C at 1.08 to 1.09 Å", "H11": "1 N at 1.02 Å, facing 1 O at 1.80 Å (N–H···O 166°)", "O1": "2 C at 1.36 and 1.45 Å (108° apart)", "O2 and O3": "1 C at 1.21 to 1.22 Å", "N": "1 H at 1.02 Å and 2 C at 1.35 and 1.44 Å (C–N–C 111°)", "S": "2 C at 1.77 and 1.78 Å (100° apart)"}, "lowest_mixture_of_other_formulas": [{"formula": "C", "share_of_atoms": 0.375}, {"formula": "H2O", "space_group": "R-3", "share_of_atoms": 0.3, "formation_energy_eV_per_atom": -1.067, "structure_is_from": "the Materials Project"}, {"formula": "(NH4)2S", "space_group": "Fm-3m", "share_of_atoms": 0.138, "formation_energy_eV_per_atom": -0.377, "structure_is_from": "OQMD"}, {"formula": "CH4", "space_group": "I-43m", "share_of_atoms": 0.125, "formation_energy_eV_per_atom": -0.258, "structure_is_from": "the Materials Project"}, {"formula": "(NH4)2S5", "space_group": "P2_1/c", "share_of_atoms": 0.062, "formation_energy_eV_per_atom": -0.3, "structure_is_from": "the Materials Project"}], "energy_above_that_mixture_meV_per_atom": 178}, "measured": ["Measured at 150 K: a = 9.243 Å, b = 5.497 Å, c = 12.258 Å and β = 95.18° (Evans et al., Organic & biomolecular chemistry, 2007; COD 7151164). The relaxed volume is 5.3% smaller. In the measured cell, the relaxed fractional coordinates put every atom but H within 0.22 Å of its measured place, and every H within 0.56 Å. A measured place of H is often rough, above all where it was found with X-rays, which hardly see H and put it too near the atom that it is bonded to. One C atom's nearest O in the measured crystal lies at 1.18 Å, and in the relaxed one those two lie 1.21 Å apart. Either the calculation or the measurement may be at fault, since published coordinates are often much less sure than the cell."], "notes_on_the_results": {"notes": ["DFT reaches this structure both by itself and after a learned potential has taken the relaxation's first steps. No distortion of lower symmetry was looked for, except any that an order of spins or orbitals brings, so the crystal may be unstable against one.", "Its volume ends 5% smaller than in the measured structure from which it began. The calculation leaves out thermal and zero-point expansion.", "The strongest bonds, judged by their lengths, form separate C₁₂H₁₃O₃NS groups, and the shortest contact between those is H–O at 1.80 Å. Between atoms other than H it is O–N at 2.80 Å.", "No moments survive from a start with parallel spins.", "The band gap is indirect, from the zone-boundary point k = (0.5, 0, 0) to the zone-boundary point k = (0, 0.5, 0). The least direct gap lies at the zone-boundary point k = (0, 0.5, 0). Here k is in the reciprocal axes of the conventional cell."]}, "run_times": {"relaxation_and_ground_state": ["The learned potential PET-MAD, first guess at the structure, which DFT may not use (60 atoms): 59 s on 4 vCPUs (AMD EPYC).", "r²SCAN+rVV10 single point, 2 runs (60 atoms, 18 k-points, spin-polarised): 18 to 34 s each on 16 vCPUs (Intel Xeon).", "r²SCAN+rVV10 relaxation, 3 runs (60 atoms): from 27 s (72 k-points, 2 steps) to 76 s (18 k-points, 15 steps) on 16 vCPUs (Intel Xeon), summing to 2.3 min.", "r²SCAN+rVV10 single point with band energies, 2 runs (60 atoms, 18 k-points): 10 s (bands at 18 k-points) and 28 s (bands at 55 k-points) on 16 vCPUs.", "Together these used 65 vCPU-minutes."]}}